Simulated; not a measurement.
{"formula": "KOsSbO6", "space_group": "Imma", "property": "magnetic ground state among collinear orders", "method": {"name": "r²SCAN", "program": "dft", "known_error": "On oxides and halides that come out as metals without a U in our tests, it told rightly whether a magnet has a net moment or is an antiferromagnet in 25 of 44, and gave moments to 32 of 38 that have no magnetic order. Its competing phases and elements may have used any of our builds. Put on one zero, their energies agreed within 0.13 meV per atom in nine of ten, but about one magnetic run in fifty ended in another state."}, "notes": ["The moments are spins alone, and a site's is that within a sphere whose radius is about 0.4 of its atom's shortest bond. That holds only a third to three quarters of a 4d or 5d ion's spin.", "A label such as O2 counts that element's sites, in the structure's order.", "The values with spin–orbit coupling rest on a further run, with no atom moved and the spins started along c. All the others leave it out.", "The polarisation is averaged over about 0.1 eV.", "Without a U, r²SCAN can turn an insulating oxide or halide with moments into a metal.", "The magnetic orders were compared without spin–orbit coupling, which is strong on Os, and can change which is lowest.", "r²SCAN can give a metal moments that are too large, or that the real one lacks, and can choose the wrong order."], "caution": "Some of these results are doubtful; see the notes after them.", "structure": {"cell": {"a": 7.173, "b": 7.18, "c": 10.238}, "sites": [["K", "4e", 0, 0.25, 0.6141], ["Os", "4a", 0, 0, 0], ["Sb", "4c", 0.25, 0.25, 0.25], ["O", "4e", 0, 0.25, 0.3264], ["O", "4e", 0, 0.25, 0.9404], ["O", "16j", 0.191, 0.0494, 0.124]], "relaxed_in": "r²SCAN", "starting_structure": "a calculated one from the Alexandria database"}, "values": {"magnetic_order": "ferromagnetic", "kind_of_order_is_decided_in_this_method": false, "net_moment_μB_per_formula_unit": 2.0, "magnetisation_T": 0.18, "site_moments_μB": {"Os": 0.85, "O2": 0.09, "O3": 0.11}, "spin_polarisation_at_fermi_level_percent": 100, "whole_band_gap_of_the_insulating_spin_eV": 1.91, "with_spin_orbit": {"sizes_of_spin_moments_μB": {"Os": 0.8}, "net_spin_moment_μB_per_formula_unit": 1.89}, "without_it_on_the_same_k_points": {"sizes_of_spin_moments_μB": {"Os": 0.85}, "net_spin_moment_μB_per_formula_unit": 2.0}, "list_of_orders": [{"order": "parallel spins", "energy_meV_per_magnetic_atom": 0}, {"order": "spins opposed in none of the Os–Os pairs at 3.59 Å and half at 6.25 Å", "energy_meV_per_magnetic_atom": 6.5}, {"order": "spins opposed in none of the Os–Os pairs at 3.59 Å and 3/4 at 6.25 Å", "energy_meV_per_magnetic_atom": 9.2}, {"order": "spins opposed in none of the Os–Os pairs at 3.59 Å and all at 6.25 Å", "energy_meV_per_magnetic_atom": 14.8}, {"order": "spins opposed in all of the Os–Os pairs at 3.59 Å and all at 6.25 Å", "energy_meV_per_magnetic_atom": 24}]}, "ground_state": {"method": "r²SCAN", "program": "dft", "energy_above_hull_meV_per_atom": 34}, "notes_on_the_results": {"notes": ["By their coarse meshes of k-points, the list's energies can be several meV off.", "The magnetic order is undecided, since the lowest states are too close to rank with confidence. One of them has opposed spins and no net moment, and the values are for another. The pairs that O bridges at over 140° are Os–O–Os at 3.59 Å (142°).", "This is the lowest state found from 11 collinear starts. The list's distances and energies, per Os, are from rougher runs with fewer k-points, on the structure relaxed from parallel spins. With the two compared states relaxed and with the full k-points, the best other state (spins opposed in all of the pairs at 3.59 Å and half at 6.25 Å) lies 0.1 meV per Os higher. The list leaves out further states, from +30 up.", "The best other state, which lay at +30 meV per Os in the rougher runs, has relaxed into a structure that differs from the ground state's by a strain of up to 0.6% and shifts of up to 0.17 Å. A start with parallel spins that is relaxed from there reaches no clearly lower form.", "It is a half-metal, with its gap in the minority spin."]}}